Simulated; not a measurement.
{"formula": "AgBF4", "space_group": "Pnma", "property": "quasiparticle band gap", "method": {"name": "G₀W₀ from r²SCAN with the DFT code's correction for the incomplete basis, without phonons or spin–orbit coupling, but for the values that name the coupling", "program": "The DFT code, with the basis correction from", "known_error": "In our tests on 29 compounds of Ag, G₀W₀ from r²SCAN with the basis correction and the self-energy's diagonal alone missed 16 measured band gaps by 0.2 eV on average (by 7% in the median) and by 0.4 at worst, and was too wide in 4 and too narrow in 12. It lay from 0.27 eV below to 0.70 eV above the 13 measured optical gaps, which excitons can lower, and differed from them by 9% in the median. Spin–orbit coupling was included in those tests."}, "notes": ["For the gap with spin–orbit coupling, each band edge is moved as the coupling moves it in r²SCAN.", "Excitons absorb light below this gap: in our calculations on halides by 0.1 eV in a network with a narrow gap, as in PbI₂, and by 0.5 to 2.3 eV where the gap is wide or the complexes are separate, as in NaCl, LiF and Cs₂TiBr₆.", "Coordinates of k are in the reciprocal axes of the conventional cell."], "caution": "Some of these results are doubtful; see the notes after them.", "structure": {"cell": {"a": 8.016, "b": 5.25, "c": 6.709}, "sites": [["Ag", "4c", 0.1791, 0.25, 0.1675], ["B", "4c", 0.0665, 0.25, 0.6847], ["F", "4c", 0.2008, 0.25, 0.5523], ["F", "4c", 0.4153, 0.25, 0.9164], ["F", "8d", 0.0768, 0.0321, 0.8076]], "relaxed_in": "r²SCAN", "starting_structure": "a measured one from the Crystallography Open Database"}, "values": {"band_gap_eV": 8.05, "gap_type": "direct, or nearly so", "valence_top_at": "Γ", "conduction_bottom_at": "Γ", "least_direct_gap_eV": 8.05, "numerical_error_eV": 0.41, "quasiparticle_weight_at_valence_top": 0.83, "quasiparticle_weight_at_conduction_bottom": 0.88, "gap_between_the_same_states_in_r²SCAN_eV": 3.7, "gap_between_the_same_states_with_bare_exchange_eV": 15.1, "band_gap_with_spin_orbit_eV": 7.93, "least_direct_gap_with_spin_orbit_eV": 7.93}, "ground_state": {"method": "r²SCAN", "program": "dft", "energy_above_hull_meV_per_atom": 0, "band_gap_eV": 3.7, "magnetic_order": "none"}, "notes_on_the_results": {"notes": ["Other k-points, in another valley or along a flat band, lie so near an edge in energy that whether the gap is direct is too close to tell. Taken at face value, the valence band is 0.01 eV lower at the zone-boundary point k = (0, 0, 0.5) than at Γ.", "On 24 k-points, with the screening and the empty bands cut off at 100 eV, G₀W₀'s gap is an unconverged 7.03 eV between the final edge states. Extrapolating the mesh, from 12 and 24 points, changes that by −0.01 eV. The DFT code's own correction for the incomplete basis, taken from two further runs on that finer mesh, one without it and one with it and with the program's own choice of bands and screening cutoff, changes it by +1.03 eV. The numerical error is about ±0.41 eV, mostly from the basis. The basis's share of that error isn't measured for this crystal, but is taken as 40% of the correction, and at least 0.25 eV.", "G₀W₀ more than doubles r²SCAN's gap, so it depends more than usual on that start. In our tests on 14 such crystals (with an extrapolated basis), a start from HSE06 gave 0.1 to 1.3 eV more, with a median of 0.45.", "Leaving out phonons usually makes so wide a gap wider than the real one, but G₀W₀ itself can fall short here, and the two errors then partly cancel: against measured gaps with the phonons' narrowing removed, G₀W₀ from r²SCAN (with an extrapolated basis) was 0.3 eV too narrow in MgO and 0.9 in LiF.", "The compact d levels of Ag converge very slowly with the basis in GW, so where they form a band edge, the gap rests on the DFT code's correction for that basis, and may be off by a few tenths of an eV.", "As is usual, this G₀W₀ takes only the self-energy's diagonal, and linearises the quasiparticle equation. The weights Z are from the runs without the basis correction.", "The DFT code gives the quasiparticle levels and their correction for the basis, and our own scripts extrapolate them in k-points and interpolate them onto a denser mesh of k-points."]}, "run_times": {"this_property": ["G₀W₀@r²SCAN quasiparticle energies with their ground state (24 atoms, 12 k-points, 741 bands, 100 eV screening cutoff): 58 s on 4 vCPUs (AMD EPYC).", "G₀W₀@r²SCAN quasiparticle energies with their ground state (24 atoms, 24 k-points, 741 bands, 100 eV screening cutoff): 35 s on 16 vCPUs (AMD EPYC).", "r²SCAN single point with band energies (24 atoms, 36 k-points, bands at 10 k-points): 11 s on 4 vCPUs (AMD EPYC).", "G₀W₀@r²SCAN quasiparticle energies without the basis correction, with their ground state (24 atoms, 24 k-points, 741 bands, 100 eV screening cutoff): 4.4 min on 4 vCPUs (Intel Xeon).", "G₀W₀@r²SCAN quasiparticle energies with the basis correction, with their ground state (24 atoms, 24 k-points, 487 bands, 100 eV screening cutoff): 4.0 min on 4 vCPUs (Intel Xeon).", "r²SCAN+SOC single point with band energies (24 atoms, 36 k-points, with a search for the band edges over many further k-points): 17 s on 16 vCPUs (AMD EPYC).", "Together these used 52 vCPU-minutes."]}}